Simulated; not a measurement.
{"formula": "Ag2CrF7", "space_group": "C2/c", "property": "magnetic ordering temperature, exchange couplings and magnons", "method": {"name": "r²SCAN+U (U = 1 eV on Cr) fit to collinear orders' energies, with a classical Monte Carlo", "program": "The DFT code and UppASD 6.0.2", "known_error": "On oxides and fluorides with a U it was mostly too low, and came within a quarter of the measured ordering temperature for 7 of 9 in our first test but only 1 of 11 in a second, where it gave 0.1 to 2 times the measured one, and it was far too high for a ferromagnetic iodide."}, "notes": ["In a ferrimagnet the Curie–Weiss temperature describes only the susceptibility far above the transition, and says little about the transition itself.", "The Curie–Weiss temperature is much rougher than an ordering temperature, and can have the wrong sign where couplings compete.", "A coupling's neighbours are the number of such pairs that an atom of its first site has, on average.", "With a U the couplings and magnons may still be too strong. Classical spins order too low, which can hide that in the temperature.", "The remaining notes are on the crystal's structure and ground state.", "r²SCAN+U can choose the wrong magnetic order, or give one to a crystal that really has none."], "caution": "The crystal's structure or ground state is in some doubt; see the notes after the results.", "structure": {"cell": {"a": 11.504, "b": 6.344, "c": 8.237, "beta": 124.75}, "sites": [["Ag", "8f", 0.1951, 0.0732, 0.2901], ["Cr", "4e", 0, 0.639, 0.25], ["F", "4e", 0, 0.9683, 0.25], ["F", "8f", 0.1123, 0.2834, 0.6576], ["F", "8f", 0.1233, 0.4062, 0.3295], ["F", "8f", 0.1404, 0.2986, 0.0132]], "relaxed_in": "r²SCAN+U (U = 1 eV on Cr)", "starting_structure": "a calculated one from the Alexandria database"}, "values": {"curie_temperature_K": 41, "mean_field_temperature_K": 75, "curie_weiss_temperature_K": -40, "model_keeps_the_order": true, "magnon_bandwidth_meV": 83, "spin_wave_stiffness_meV_Å2": 121, "exchange_stiffness_pJ_per_m": 0.39, "mean_spins_with_what_they_induce_μB": {"Ag": 0.5, "Cr": 2.0}, "chief_couplings": [{"pair": "Ag–Cr", "distance_Å": 3.45, "neighbours": 1, "spins": "opposed", "J_meV": -0.76}, {"pair": "Ag–Cr", "distance_Å": 3.65, "neighbours": 1, "spins": "opposed", "J_meV": -6.1}, {"pair": "Ag–Cr", "distance_Å": 3.73, "neighbours": 1, "spins": "opposed", "J_meV": -5.56}, {"pair": "Ag–Cr", "distance_Å": 4.1, "neighbours": 1, "spins": "opposed", "J_meV": -0.9}, {"pair": "Ag–Cr", "distance_Å": 4.15, "neighbours": 1, "spins": "opposed", "J_meV": 1.2}, {"pair": "Ag–Ag", "distance_Å": 3.61, "neighbours": 2, "spins": "parallel", "J_meV": 2.15}]}, "ground_state": {"method": "r²SCAN+U", "program": "dft", "energy_above_hull_meV_per_atom": 100, "magnetic_order": "ferrimagnetic"}, "notes_on_the_results": {"notes": ["The couplings are from the energies of collinear orders, with the relaxed crystal held. 24 runs were made, in cells of up to 40 atoms, of which 8 are left out, for moments that changed their sizes or directions. The k-meshes have 48 to 100 points.", "They are fitted to E = −Σ J e·e over pairs of unit vectors, so a positive J favours parallel spins. There are 7 couplings, out to 4.1 Å, which take in those of longer bonds. Of the couplings, 1 is too small to tell from none, and taken as none. The fit has no separate term for one bond within that reach, at 4.15 Å, so its coupling is either missing or taken in by others. The fit misses the energies by 0.19 meV per spin, where those energies span 19 meV per spin. So large a misfit could hide weak couplings that matter, so the results are rough. Divalent silver is like divalent copper, for which KCuF₃ came out over four times too warm, and it has hardly been tested here.", "All of one atom's couplings add up to: Ag +16.4, Cr +24.2 meV. In such a sum each counts as positive where it favours this order. In the model, parallel spins lie 16 meV per spin above this order, with the structure held.", "In the model this order is stable against every small turn, so no spiral, canting or other order lies lower.", "The magnons are from linear spin-wave theory without anisotropy. Their stiffness is the geometric mean of three principal values that run from 70 to 260 meV Å².", "With the same couplings, quantum spins that all had one S would have mean-field and Curie–Weiss temperatures (S + 1)/S times as large as these classical ones. But the model's moments differ in size, and if the real spins do too, no such factor holds.", "The remaining notes are on the crystal's structure and ground state.", "Started from a learned potential's guess instead, DFT relaxes the crystal into another form, with space group P-1 and 13.95 Å³ per atom, which is 62 meV per atom lower, and which the energy above the hull doesn't count.", "The crystal has moments on Ag, which has no U, and in our tests on such compounds so narrow a gap in r²SCAN+U was typically a seventh of HSE06's."]}, "run_times": {"this_property": ["r²SCAN+U single point, 24 runs (spin-polarised): from 16 s (20 atoms, 100 k-points) to 44 s (40 atoms, 48 k-points) on 16 vCPUs, summing to 12 min.", "UppASD, classical Heisenberg Monte Carlo temperature scan with the model's ground state and spin waves (6 spins and 24 couplings per cell, supercells of some thousands of spins): 19 s on 16 vCPUs (AMD EPYC).", "Together these used 3.3 vCPU-hours."]}}